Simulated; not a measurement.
{"formula": "ThGeS4", "space_group": "I4_1/amd", "property": "refractive index and optical absorption", "method": {"name": "r²SCAN+rVV10 by independent particles, moved to HSE06's gap, without excitons, local fields, phonons or spin–orbit coupling", "program": "dft", "known_error": "In our tests on 54 crystals with direct gaps over 1.2 eV, it missed the refractive index measured below the gap by 3% on average, while Abbe numbers were about a quarter too high, and absorption near the edge was often only half the measured."}, "notes": ["The onsets share the error of HSE06's gap. In our tests on 150 semiconductors to which it gave 1 to 4 eV, HSE06 missed the measured gap by 0.3 eV on average, and was up to about 1 eV too narrow in ionic ones.", "The remaining notes are on the crystal's structure and ground state.", "The gap in r²SCAN+rVV10 is typically 20 to 30% too narrow, by our tests."], "caution": "Some of these results are doubtful; see the notes after them.", "structure": {"origin_choice": 2, "cell": {"a": 8.934, "c": 7.704}, "sites": [["Th", "4a", 0, 0.75, 0.125], ["Ge", "4b", 0, 0.25, 0.375], ["S", "16h", 0, 0.0676, 0.1823]], "relaxed_in": "r²SCAN+rVV10", "starting_structure": "a calculated one from the Alexandria database"}, "values": {"refractive_index_at_long_wavelengths": 2.52, "electronic_permittivity": 6.36, "refractive_index_at_589_nm": 2.75, "refractive_index_at_589_nm_by_polarisation": {"across c": 2.59, "along c": 3.05}, "birefringence_at_long_wavelengths": 0.276, "birefringence_at_589_nm": 0.455, "abbe_number": null, "onset_of_direct_absorption_at_1_per_μm_eV": 2.21, "onset_above_band_gap_eV": 0.33, "onset_of_direct_absorption_at_10_per_μm_eV": 3.18, "direct_absorption_at_589_nm_per_μm": 0.0055, "efficiency_of_an_ideal_solar_cell_0.5_μm_thick_by_direct_absorption_percent": 14.1}, "ground_state": {"method": "r²SCAN+rVV10", "program": "dft", "energy_above_hull_meV_per_atom": 80, "magnetic_order": "none"}, "notes_on_the_results": {"notes": ["Every transition is moved up by 0.63 eV, which makes the least direct gap 2.08 eV, as in HSE06. The band gap in HSE06 is 1.88 eV, and without phonons nothing is absorbed between the two.", "The transition across r²SCAN+rVV10's least direct gap, at Γ, is forbidden or nearly so: its Kane energy 2|p|²/m is under 0.01 eV. The first transition at that point whose mean Kane energy is 1 eV or more lies 0.08 eV higher.", "Some polarisation reaches 1 per μm at 2.16 eV, and at 2.80 eV all of them do, a spread of 0.64 eV. By axis, it is first reached at 2.80 eV across c and 2.16 eV along c.", "Up to 9 eV, the mean ε₂, smoothed by 0.1 eV, has peaks of 9.3 at 4.7 eV, 7.9 at 6.1 eV and 7.5 at 7.9 eV.", "Light of 589 nm lies above the direct gap, so the index there is the real part of a complex one, which we haven't tested and which can change fast with the wavelength. The mean index rises by 0.1590 from 656 to 486 nm, for an Abbe number of 11.0, which doesn't count, since the crystal absorbs at or near those wavelengths.", "Sunlight (AM1.5G) offers 17.4 mA/cm² above the band gap of 1.88 eV, of which a film 500 nm thick on a mirror, with no reflection at its front, absorbs 9.8 by direct transitions. With only the radiative loss of a perfect absorber with that gap, a film's efficiency would be 14.1%.", "Spin–orbit coupling, which is left out, narrows the least direct gap by 0.06 eV, and may move the onsets by as much."]}, "run_times": {"this_property": ["HSE06 single point with band energies (12 atoms, 45 k-points, bands at 5 k-points): 20 s on 16 vCPUs (Intel Xeon).", "r²SCAN+rVV10 single point with independent-particle optics (12 atoms, 4×4×4 k-mesh, 130 bands, k·p interpolation between the k-points): 49 s on 4 vCPUs (Intel Xeon).", "r²SCAN+rVV10 single point with independent-particle optics (12 atoms, 4×4×4 k-mesh, 1 k-point for the optics, 43 empty bands): 17 s on 4 vCPUs (Intel Xeon).", "Together these used 9.7 vCPU-minutes."]}}